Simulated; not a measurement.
{"formula": "TiNi4Zn5", "space_group": "P4/mmm", "property": "a calculation that gave no result", "of": {"calculation": "magnetocrystalline anisotropy", "settings": {"functional": "r2SCAN", "self-consistent": false}}, "method": {"name": "magnetocrystalline anisotropy, for the crystal as relaxed in r²SCAN", "program": "dft"}, "notes": ["The remaining notes are on the crystal's structure and ground state.", "r²SCAN can give a metal moments that are too large, or that the real one lacks, and can choose the wrong order."], "caution": "The crystal's structure or ground state is in some doubt; see the notes after the results.", "structure": {"cell": {"a": 2.756, "c": 16.217}, "sites": [["Ti", "1a", 0, 0, 0], ["Ni", "2g", 0, 0, 0.2176], ["Ni", "2g", 0, 0, 0.4059], ["Zn", "1d", 0.5, 0.5, 0.5], ["Zn", "2h", 0.5, 0.5, 0.1227], ["Zn", "2h", 0.5, 0.5, 0.3114]], "relaxed_in": "r²SCAN", "starting_structure": "a calculated one from the Alexandria database"}, "ground_state": {"method": "r²SCAN", "program": "dft", "energy_above_hull_meV_per_atom": 58, "magnetic_order": "antiferromagnetic", "kind_of_order_is_decided_in_this_method": false}, "notes_on_the_results": {"notes": ["The anisotropy is not settled, since the spins' response to spin–orbit coupling could not be solved.", "The remaining notes are on the crystal's structure and ground state.", "The magnetic order is undecided, since the lowest states are too close to rank with confidence."]}, "run_times": {"this_calculation": ["r²SCAN single point with force-theorem magnetic anisotropy, stopped by an error (20 atoms, 196 k-points, spin-polarised): 4.1 min on 16 vCPUs (Intel Xeon)."]}}